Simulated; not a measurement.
{"formula": "NiRhRuO6", "space_group": "P-31c", "property": "electric field gradients and quadrupole couplings", "method": {"name": "r²SCAN+U (U = 2.4 eV on Ni)", "program": "our DFT code", "known_error": "In our tests on 74 crystals, none a known magnet or with a U, 83 quadrupole couplings lay typically 10% from the measured ones, but small ones can be far off, and in four salts with nearly degenerate d orbitals Fe's Mössbauer splittings were mostly 1.6 to 3 times too large."}, "notes": ["The gradients are for atoms at rest. Vzz is the tensor's principal value of largest size. A coupling is the size of eQVzz/h, for the isotope's tabulated quadrupole moment Q (Stone, IAEA, INDC(NDS)-0833, 2021).", "The gradient at Ni is less sure than the known error says. In our repeats of gradients over 0.3 × 10²¹ V/m² that passed our other checks, our DFT code's and VASP's sizes differed by over a quarter at 17 of 48 sites of Ni and 12 of 44 of Ir, against 4% of all others.", "The gradients are those of the magnetic state, whose order, uneven filling of the orbitals or slight distortion can give a site a gradient or an asymmetry that the structure's symmetry forbids. Where it makes a site's atoms differ, the largest is given. An NQR line leaves out the hyperfine field of that order, which would split it.", "The remaining notes are on the crystal's structure and ground state.", "The ground state leaves out spin–orbit coupling, which is strong on Rh and Ru, and can change or remove the moments, and with them the order and any gap.", "r²SCAN+U can choose the wrong magnetic order, or give one to a crystal that really has none."], "caution": "The crystal's structure or ground state is in some doubt; see the notes after the results.", "values": {"sites": {"Ni": {"Vzz_1e21_V_per_m2": -0.61, "asymmetry": 0.0, "isotope": "61Ni", "quadrupole_coupling_size_MHz": 2.39, "highest_NQR_line_MHz": 1.19}, "Rh": {"Vzz_1e21_V_per_m2": 1.81, "asymmetry": 0.0}, "Ru": {"Vzz_1e21_V_per_m2": 1.81, "asymmetry": 0.0, "isotope": "101Ru", "quadrupole_coupling_size_MHz": 20.1, "highest_NQR_line_MHz": 6.04}, "O": {"Vzz_1e21_V_per_m2": -4.22, "asymmetry": 0.75, "isotope": "17O", "quadrupole_coupling_size_MHz": 2.61, "highest_NQR_line_MHz": 0.719}}}, "structure": {"cell": {"a": 5.031, "c": 8.61}, "sites": [["Ni", "2b", 0, 0, 0], ["Rh", "2c", "1/3", "2/3", 0.25], ["Ru", "2d", "2/3", "1/3", 0.25], ["O", "12i", 0.0018, 0.3468, 0.6284]], "relaxed_in": "r²SCAN+U (U = 2.4 eV on Ni)", "starting_structure": "a calculated one from the Alexandria database"}, "ground_state": {"method": "r²SCAN+U", "program": "our DFT code", "energy_above_hull_meV_per_atom": 97, "magnetic_order": "antiferromagnetic", "kind_of_order_is_decided_in_this_method": false}, "notes_on_the_results": {"notes": ["By Löwdin's projections, O's p orbital along the axis of Vzz holds 1.66 electrons, and the two across it 1.60 each on average. These counts move charge from anions to cations, so they compare only between sites with like neighbours, and to about 0.03 electron. In our tests an imbalance of under 0.2 electron followed the gradient poorly.", "The remaining notes are on the crystal's structure and ground state.", "The magnetic order is undecided, since the lowest states are too close to rank with confidence.", "In its magnetic order, a distortion shifts atoms by up to 0.05 Å, which is averaged out in the structure that is given.", "The electrons with a U may settle in several states, and this is the lowest that a search found in this cell.", "The crystal has moments on Rh and Ru, which have no U, and in our tests on such compounds so narrow a gap in r²SCAN+U was typically a seventh of HSE06's."]}, "run_times": {"this_property": ["Our DFT code, r²SCAN+U single point with electric field gradients (18 atoms, 320 k-points, spin-polarised): 35 s on 16 vCPUs (AMD EPYC).", "Our DFT code, r²SCAN+U single point (18 atoms, 320 k-points, spin-polarised): 68 s on 16 vCPUs (Intel Xeon).", "Together these used 27 vCPU-minutes."]}}